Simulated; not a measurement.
{"formula": "HfAuSi", "space_group": "Pnma", "property": "plasma frequency and Fermi velocity", "method": {"name": "r²SCAN", "program": "The DFT code and BoltzTraP2 26.3.1", "known_error": "In our tests on 28 metals, its plasma frequencies missed the measured ones by 13% in the median and were mostly too high, most of all in the magnets Fe and FeSn, at 1.7 and 2.6 times the measured."}, "notes": ["BoltzTraP2 interpolated the bands from 450 irreducible k-points. The sums over the Fermi surface are at 300 K, without spin–orbit coupling. The plasma frequency is Drude's, unscreened. All electrons are taken to have one mean free path λ, which isn't calculated. Correlations that make electrons heavier are left out."], "structure": {"cell": {"a": 6.646, "b": 4.003, "c": 7.659}, "sites": [["Hf", "4c", 0.0158, 0.25, 0.1814], ["Au", "4c", 0.1691, 0.25, 0.5778], ["Si", "4c", 0.2702, 0.25, 0.8895]], "relaxed_in": "r²SCAN", "starting_structure": "a calculated one from the Alexandria database"}, "values": {"plasma_frequency_eV": 3.21, "rms_fermi_velocity_1e5_m_per_s": 4.2, "resistivity_times_mean_free_path_1e-16_ohm_m2": 20.7, "lowest_plasma_frequency_eV": 2.89, "highest_plasma_frequency_eV": 3.76, "resistivity_times_mean_free_path_along_best_axis_1e-16_ohm_m2": 15.4, "resistivity_times_mean_free_path_along_worst_axis_1e-16_ohm_m2": 25.2}, "ground_state": {"method": "r²SCAN", "program": "dft", "energy_above_hull_meV_per_atom": 33, "magnetic_order": "none"}, "notes_on_the_results": {"notes": ["The plasma frequency is 3.76 eV along a, 2.92 along b and 2.89 along c, with a root mean square of 3.21. On their own k-mesh, these sums have 0.38 states per eV and atom at the Fermi level.", "The resistivity times λ is 15.4 × 10⁻¹⁶ Ω m² along a, 25.0 along b and 25.2 along c, with a harmonic mean of 20.7."]}, "run_times": {"this_property": ["r²SCAN single point with band energies, 5 runs (12 atoms, 224 k-points): from 6 s (bands at 75 k-points) to 25 s (bands at 320 k-points) on 16 vCPUs, summing to 84 s.", "BoltzTraP2, band interpolation and Boltzmann transport, 3 runs (12 atoms): from 3 s (4 bands, 75 irreducible k-points) to 4 s (6 bands, 450 irreducible k-points) on 4 vCPUs (AMD EPYC), summing to 10 s.", "Together these used 23 vCPU-minutes."]}}